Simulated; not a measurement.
{"formula": "SrPdP", "space_group": "I4_1md", "property": "Bader charges", "method": {"name": "r²SCAN, with Bader's analysis of the density", "program": "our DFT code", "known_error": "In our tests on over 100 crystals, our DFT code's and VASP's mean charges of an element differed by 0.01 e in the median, and by about 0.3 e at most, in perchlorates, where our DFT code's match a calculation with all the electrons."}, "notes": ["A Bader charge is not an oxidation state: in a salt it's usually smaller, and in an alloy it also counts how the atoms share the space.", "Our own script averages the atoms' charges, and gives any maximum of the density on a bond between two like atoms of a non-metal or metalloid to those atoms.", "Electrons between the atoms, as in an electride, count as an atom's unless the density has a maximum there."], "caution": "The crystal's structure or ground state is in some doubt; see the notes after the results.", "values": {"mean_charges_e": {"Sr": 1.43, "Pd": -0.53, "P": -0.9}, "mean_basin_volumes_Å3": {"Sr": 18.0, "Pd": 23.0, "P": 24.1}}, "structure": {"cell": {"a": 4.242, "c": 14.453}, "sites": [["Sr", "4a", 0, 0, 0], ["Pd", "4a", 0, 0, 0.4157], ["P", "4a", 0, 0, 0.5828]], "relaxed_in": "r²SCAN", "starting_structure": "a calculated one from the Alexandria database"}, "ground_state": {"method": "r²SCAN", "program": "our DFT code", "energy_above_hull_meV_per_atom": 13, "magnetic_order": "none"}, "notes_on_the_results": {"notes": ["The remaining notes are on the crystal's structure and ground state.", "The crystal lies 13 meV per atom above another structure of this formula, one built by analogy with a form of SrPdAs, in space group P6_3/mmc."]}, "run_times": {"this_property": ["Our DFT code, r²SCAN single point with Bader charges (6 atoms, 800 k-points): 21 s on 4 vCPUs (Intel Xeon)."]}}